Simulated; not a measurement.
{"formula": "AlSb", "space_group": "F-43m", "property": "point defect", "of": {"defect": "Ti on Al's site"}, "method": {"name": "r²SCAN+rVV10 supercell at one k-point, searched from several starting structures in PBEsol, corrected for its size, and set against HSE06's band edges, with the energies of the states that are stable or nearly so from a larger supercell of 128 atoms", "program": "VASP 6.6.1, with our DFT code for the band edges and the permittivity, and pydefect 0.10.1 for the correction", "known_error": "Twenty donors' levels were 0.15 eV from measured ones on average, but the seven deeper than 0.1 eV were 0.4 off and the worst 1.4; formation energies were 0.5 eV off for Schottky and Frenkel pairs, nearly all in halides, and a like calculation of neutral oxygen vacancies was 0.8 eV off; those tests had no larger supercell."}, "notes": ["Charges from +1 to −3 were calculated, in a supercell of 54 atoms whose images lie 13.1 Å apart. There, at one mean-value k-point, away from Γ, VASP relaxed 16 defect structures with PBEsol, and then, with r²SCAN+rVV10, the best at each charge that the defect held. A relaxation stops, often at its first step in the second functional, once it is predicted to gain under 4 meV more in the first or 8 meV in the second, and that gain is counted. One that runs out of steps may have up to 50 meV left. The size correction (after Kumagai and Oba) uses a static permittivity of 11.4.", "Where Ti has a partly filled d or f shell, its levels are less sure, since r²SCAN misplaces such a shell.", "Each charge's spin was chosen in PBEsol, at a k-point that splits degenerate levels, so a higher one may be the true one. Only the nearest neighbours are listed, so longer bonds may be left out.", "The remaining notes are on the crystal's structure and ground state.", "The gap in r²SCAN+rVV10 is typically 20 to 30% too narrow, by our tests.", "With spin–orbit coupling a gap in r²SCAN+rVV10 is usually too narrow, so it needn't be nearer the real one than the gap without."], "caution": "Some of these results are doubtful; see the notes after them.", "values": {"host_band_gap_eV": 1.76, "stable_charges": [1, 0, -1], "transition_levels": [{"charges": "+1/0", "above_valence_band_eV": 0.45, "below_conduction_band_eV": 1.32}, {"charges": "0/-1", "above_valence_band_eV": 1.04, "below_conduction_band_eV": 0.72}], "formation_energy_with_fermi_level_at_valence_band_top_eV": {"+1": 1.24, "0": 1.69, "-1": 2.73}, "formation_energy_with_fermi_level_in_mid_gap_eV": 1.69, "growth_for_these_energies": {"favours_the_defect": "most", "chemical_potentials_from_elements_at_0_K_eV": {"Ti": -0.96, "Al": -0.28}, "in_equilibrium_with": ["solid TiSb from the Materials Project"]}, "unpaired_electrons": {"+1": 0, "0": 1, "-1": 2}, "capture_of_a_carrier": {"charge_before": -1, "captures": "hole", "zero_phonon_line_eV": 1.04, "relaxation_energy_eV": 0.06, "mean_phonon_energy_meV": null, "huang_rhys_factor": null, "classical_barrier_to_nonradiative_capture_eV": null, "emission_peak_if_radiative_eV": 0.98, "emission_width_at_300_K_eV": 0.14}}, "structure": {"cell": {"a": 6.158}, "sites": [["Al", "4a", 0, 0, 0], ["Sb", "4c", 0.25, 0.25, 0.25]], "relaxed_in": "r²SCAN+rVV10", "starting_structure": "a measured one from the Crystallography Open Database"}, "ground_state": {"method": "r²SCAN+rVV10", "program": "our DFT code", "energy_above_hull_meV_per_atom": 0, "magnetic_order": "none"}, "notes_on_the_results": {"notes": ["Aligned by the mean electrostatic potential, HSE06's valence-band top lies 0.21 eV below r²SCAN+rVV10's, and its conduction-band bottom 0.13 eV above r²SCAN+rVV10's, whose gap is 1.42 eV with the supercell's settings. These values leave out spin–orbit coupling, which narrows the ground state's gap by 0.21 eV. Unless it is said below, a deep level stays put while those edges move, so its depth changes by that edge's shift.", "With r²SCAN+rVV10, VASP also relaxed the states that are stable or nearly so in a larger supercell, of 128 atoms whose images lie 17.4 Å apart, and corrected them likewise. That changed their energies by 0.00 eV at +1, −0.01 eV at 0 and −0.04 eV at −1. The results include those changes, while the structures, the relaxation that follows a capture and any other state's energy are the first cell's. Counting from the valence-band top, the first cell alone gave (+1/0) at 0.45 eV; (0/−1) at 1.08 eV.", "At a charge of +1, it has 4 Sb at 2.70 Å, where Al had 4 Sb at 2.67 Å. At a charge of 0, with one unpaired electron and 87% of the atoms' spin on one Ti, it has 4 Sb at 2.72 Å, where Al had 4 Sb at 2.67 Å. At a charge of −1, with two unpaired electrons and 89% of the atoms' spin on one Ti, it has 4 Sb at 2.73 Å, where Al had 4 Sb at 2.67 Å.", "At a charge of −1 the defect can capture a hole from the valence-band top, which frees 1.04 eV. The atoms then move, by 1.7 amu^½ Å in mass-weighted distance, and give 0.06 eV to phonons, so the emission peaks at 0.98 eV. They relax too little within the cell for the phonons' energy to be told from noise, but by a classical estimate the band is 0.14 eV wide at half its height at 300 K. As it came, that energy is 37 meV, for a Huang–Rhys factor of 1.8, which is only for information. The two states' parabolas cross 3.7 eV up, which is the classical barrier to capture without light. Any error in HSE06's gap passes into these energies. With so little relaxation the barrier can't be told from noise either. In our tests in GaN, this method's emission peaks were 0.15 to 0.9 eV too low.", "With the Fermi level at the valence-band top, the formation energy is 8.18 eV at a charge of −3. By these runs that charge is never stable, and in a larger cell the defect may not keep it."]}, "run_times": {"this_property": ["Our DFT code, r²SCAN single point, 2 runs (2 atoms): 2 s (6×6×6 k-mesh) and 2 s (9×9×9 k-mesh) on 4 vCPUs (AMD EPYC).", "Our DFT code, r²SCAN single point with band energies, 3 runs (2 atoms): from 2 s (6×6×6 k-mesh, bands at 46 k-points) to 3 s (6×6×6 k-mesh, bands at 19 k-points) on 4 vCPUs (AMD EPYC), summing to 7 s.", "Our DFT code, HSE06 single point with band energies (2 atoms, 6×6×6 k-mesh, bands at 3 k-points): 6 s on 16 vCPUs (AMD EPYC).", "Our DFT code, r²SCAN DFPT Γ-point phonons, permittivity and Born charges with their ground state (2 atoms, 6×6×6 k-mesh, 11×11×11 k-mesh for the density and further k-points of its own for the field's response): 11 s on 4 vCPUs (AMD EPYC).", "pydefect, finite-size charge corrections, 20 runs: 1 to 3 s each on 4 vCPUs, summing to 46 s.", "Its runs, timed or not, include those on the perfect crystal, and any on an element, but not those behind its hull of competing phases."]}}